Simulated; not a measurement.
{"property": "XPS core-level shifts at a defect", "host": "hexagonal La₂O₃", "formula": "La2O3", "space_group": "P-3m1", "defect": "Hf on a site of La next to Si on a site of La", "symbol": "Hf_La–Si_La(+2)", "charge": 2, "series": ["Core-level shifts of Hf in hexagonal La₂O₃", "Core-level shifts of Si in hexagonal La₂O₃", "Core-level shifts of the host's atoms around a guest on a site of La next to Si on a site of La in hexagonal La₂O₃"], "method": "Every value is calculated by DFT, and not measured, in the plane-wave PAW program VASP 6.6.1. The cell has 120 sites, on a lattice from r²SCAN in our DFT code, with one mean-value k-point, a cutoff of 410 eV and the PAW files Hf_sv_GW, La, O and Si_GW. The start is the lowest state of this charge in an earlier search of many sites, shapes and spins, in r²SCAN and HSE06. Its relaxation is in the meta-GGA r²SCAN, as a closed shell. That state's bonds, charges and core levels are used to choose at most three atoms, within 5.5 Å of the defect. On that structure, r²SCAN, the screened hybrid HSE06 and the GGA PBEsol give each one's binding energy as the difference of two total energies (ΔSCF), without and with a whole core hole. Its electron leaves the cell, the valence electrons relax, and the atoms and the other core electrons are held. The hole has no spin, and there is no spin–orbit coupling. Such an energy holds a constant of the PAW file, so only its shift is given, from a reference in the same supercell. Our own code aligns each cell with the perfect one by its far atoms' core levels, and takes out the potential of a charged defect's images, as Kumagai and Oba's point charges (Phys. Rev. B 89, 195205) in the crystal's calculated static permittivity. Bader charges are from critic2, with the smooth valence density summed in the whole density's basins, so they can differ from all-electron ones. The warm-ups start from neutral atoms' density, which in a charged cell draws a harmless warning from VASP's mixer (BRMIX).", "definitions": "A positive shift is to a higher binding energy. It's that between two peaks of one sample, with one Fermi level, in the limit of few defects. A defect that moves the Fermi level also moves all the peaks together, which isn't counted. A charged defect's own potential is counted, with no screening by free carriers or by a nearby defect of the other sign. The initial-state part is from the Kohn–Sham core level in the ground state, and the screening part is the rest, which is negative where the electrons screen the hole better than at the reference. The final state is the one that an SCF with a closed shell reached, and there are no satellites, widths or intensities. Few atoms lie beside a dilute defect, so a shift doesn't show that its peak could be seen. A small v is a vacancy.", "lab_check": "This method missed its lab check, whose mark was a mean miss of 25%. On 36 shifts of a host's atom with one or two known bonds changed, r²SCAN's mean miss was 0.63 eV, or 56% of the measured shifts' mean size (59% in HSE06 and 52% in PBEsol). Of the 34 that were measured at 0.3 eV or more, it gave 33 the right sign and 1 almost no shift, but it gave the smaller shift of Si–H in silicon the wrong sign. All are lines of O, C, Si, Ge or As, so no metal's line was checked, and none was measured at a lone defect in a bulk crystal. They are of the same bond at a surface, at an interface or in a film, where its strain, screening and charge differ. Our shift was too large in 13 of the 14 where our defect was charged (mostly O–H), and too small in 15 of the 22 where it was neutral. On 6 shifts between two forms of a guest, mostly in heavily doped or implanted samples, r²SCAN's mean miss was 2.55 eV (89%), with every sign right. Most of that miss is from two shifts in SiO₂ between forms of opposite charge, which it made about 2.5 times too large.", "known_error": "In our tests in r²SCAN, a cell about twice as large moved 35 shifts at 16 charged defects by a mean 0.02 eV (1.5% of their mean size) and at most 0.08, and 12 shifts at 6 neutral ones by a mean 0.04 eV (6%) and at most 0.15, at a deep defect in silicon. A cutoff of 600 eV with harder PAW files for the light elements moved 20 shifts by a mean 0.01 eV (0.7%). Like atoms' core levels in the perfect cells differ by up to 0.04 eV, and mostly by under 0.01, so a shift of under 0.1 eV means little. Searching 61 defects again, with three times the random moves, found a lower state at 7 of their 183 stable charges (4%).", "notes": ["In our tests on a few gas molecules, this PAW file for Hf, with its frozen core, made Hf 4f shifts from the HfO₂ molecule's line about 0.3 eV (19%) larger than all-electron ΔSCF's in PySCF.", "In our tests on a few gas molecules, the frozen core of this PAW file for Si made Si 2p shifts about 10% larger than all-electron ΔSCF's in PySCF with bonds to F or Cl, and about 20% with bonds to O."], "lines": [{"line": "Hf 4f", "atom": "Hf1", "which": "the defect's own Hf", "neighbours_in_r²SCAN": "6 O at 2.08 to 2.18 Å", "Bader_charge_in_r²SCAN_e": 2.6, "against": "the line of Hf_La(+1) in the same crystal", "shift_eV": {"r²SCAN": 0.14, "HSE06": 0.15, "PBEsol": 0.13}, "agreement_between_methods": "The three methods agree on the sign. They span 0.02 eV, or 14% of their mean size.", "parts_in_r²SCAN_eV": {"initial_state": 0.11, "screening": 0.03}, "alignment_and_images_included_in_r²SCAN_eV": 0.0, "reference_sites_in_r²SCAN": [{"neighbours": "6 O at 2.11 to 2.17 Å", "Bader_charge_e": 2.59}]}, {"line": "Si 2p", "atom": "Si2", "which": "the defect's own Si", "neighbours_in_r²SCAN": "4 O at 1.63 to 1.68 Å", "Bader_charge_in_r²SCAN_e": 3.15, "against": "the line of Si_La(+1) in the same crystal", "shift_eV": {"r²SCAN": 0.04, "HSE06": 0.05, "PBEsol": 0.04}, "agreement_between_methods": "The three methods agree that it's within 0.1 eV of zero. They span 0.01 eV.", "parts_in_r²SCAN_eV": {"initial_state": 0.04, "screening": 0.0}, "alignment_and_images_included_in_r²SCAN_eV": 0.07, "reference_sites_in_r²SCAN": [{"neighbours": "4 O at 1.65 to 1.68 Å", "Bader_charge_e": 3.15}]}, {"line": "O 1s", "atom": "O6", "which": "the O whose bonds the defect changes most, or one of several such, which is on or near a site of its own, 1.7 Å from the nearest part of the defect", "neighbours_in_r²SCAN": "1 Si at 1.68 Å, 1 Hf at 2.17 Å and 2 La at 2.55 Å", "Bader_charge_in_r²SCAN_e": -1.53, "against": "the line of O on the same kind of site in the perfect crystal", "shift_eV": {"r²SCAN": 1.68, "HSE06": 1.73, "PBEsol": 1.54}, "shift_from_the_mean_line_of_all_its_sites_eV": {"r²SCAN": 1.81, "HSE06": 1.86, "PBEsol": 1.67}, "agreement_between_methods": "The three methods agree on the sign. They span 0.19 eV, or 12% of their mean size.", "parts_in_r²SCAN_eV": {"initial_state": 0.97, "screening": 0.71}, "alignment_and_images_included_in_r²SCAN_eV": 0.03, "reference_sites_in_r²SCAN": [{"share": 0.33, "neighbours": "6 La at 2.73 Å", "Bader_charge_e": -1.44, "shift_from_the_mean_eV": -0.26}, {"is_this_atom's": true, "share": 0.67, "neighbours": "4 La at 2.37 to 2.45 Å", "Bader_charge_e": -1.36, "shift_from_the_mean_eV": 0.13}]}], "structure_in_r²SCAN": {"shape": "One Hf lies 0.31 Å from a 7-fold site of La, with 6 O at 2.08 to 2.18 Å. One Si lies 0.77 Å from a 7-fold site of La, with 4 O at 1.63 to 1.68 Å. Those two atoms are 3.47 Å apart. Of the host's other atoms, these have drawn together: O–La from 3.68 to 3.04 Å.", "largest_force_eV_per_Å": 0.03, "nearest_and_most_shifted_atoms": {"columns": "atom, x, y and z (Å from the defect's middle), Bader charge (e), and initial-state shift (eV; Hf 4f, La 3d, O 1s and Si 2p) from its own site in the perfect crystal, or for one of the defect's own atoms from its reference", "rows": ["Hf1 0.974 -0.558 1.326 +2.60 +0.11", "Si2 -0.973 0.558 -1.326 +3.15 +0.04", "O3 0.287 -0.174 -2.059 -1.55 +0.45", "O4 -2.448 -0.190 -1.466 -1.55 +0.71", "O5 -1.049 2.209 -1.488 -1.55 +0.74", "O6 -0.696 0.404 0.322 -1.53 +0.97", "O7 2.489 -1.427 2.451 -1.39 +0.65", "O8 2.493 0.404 0.264 -1.37 +0.40", "O9 0.893 -2.362 0.261 -1.37 +0.39", "O10 0.902 1.282 2.468 -1.41 +0.46", "O11 -0.656 -1.426 2.492 -1.41 +0.50", "La12 -2.945 -0.502 1.110 +2.10 +0.47", "La13 -1.036 2.796 1.135 +2.11 +0.53", "O14 -1.201 -2.108 -3.652 -1.38 -0.25", "La15 2.860 0.603 4.108 +2.10 -0.05", "La16 0.920 -2.761 4.120 +2.10 -0.03"]}, "references": {"Hf_La(+1)": "One O lies between the sites, with 4 La at 2.30 to 2.57 Å and 3 O at 2.85 to 2.87 Å. One Hf lies on a 7-fold site of La, with 6 O at 2.11 to 2.17 Å. A 4-fold site of O is empty, 1.06 Å from the O and 2.64 Å from the Hf. Those two atoms are 3.70 Å apart. The empty site of O is of kind 2 of 2, which has 4 La at 2.37 to 2.45 Å in the perfect crystal.", "Si_La(+1)": "One Si lies 0.91 Å from a 7-fold site of La, with 4 O at 1.65 to 1.68 Å."}, "primitive_cell_Å": ["3.9352 0.0000 0.0000", "-1.9676 3.4080 0.0000", "0.0000 0.0000 6.1270"], "supercell_matrix": [[2, 4, 0], [2, -2, 0], [-1, -2, -2]], "nearest_image_Å": 13.6}, "run_times": ["r²SCAN relaxation in VASP, with core levels and a triplet's single point, 3 runs (120 atoms): 2,745 to 3,474 s each on 16 vCPUs (AMD EPYC, Intel Xeon).", "r²SCAN relaxation of the perfect cell in VASP, with core levels (120 atoms): 1,021 s on 16 vCPUs (AMD EPYC).", "r²SCAN single point in VASP, and its Bader charges in critic2, 4 runs (120 atoms): 353 to 670 s each on 16 vCPUs (AMD EPYC, Intel Xeon).", "r²SCAN single points without a core hole and with each, in VASP, from a semilocal warm-up, 4 runs (120 atoms): 1,799 to 4,979 s each on 16 vCPUs (AMD EPYC, Intel Xeon).", "HSE06 single point without a core hole, in VASP, from a semilocal warm-up, 4 runs (120 atoms): 1,581 to 1,856 s each on 16 vCPUs (AMD EPYC, Intel Xeon).", "HSE06 single point with a core hole, in VASP, from a semilocal warm-up, 7 runs (120 atoms): 1,027 to 2,032 s each on 16 vCPUs (AMD EPYC, Intel Xeon).", "PBEsol single points without a core hole and with each, in VASP, from a semilocal warm-up, 4 runs (120 atoms): 431 to 1,007 s each on 16 vCPUs (AMD EPYC, Intel Xeon).", "PBEsol single point without a core hole, in VASP, from a semilocal warm-up (120 atoms): 292 s on 16 vCPUs (AMD EPYC)."]}